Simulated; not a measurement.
{"formula": "Ag3BO3", "space_group": "R32", "property": "optical response and colour of a metal", "method": {"name": "r²SCAN", "program": "dft", "known_error": "In our tests on 21 metals, its reflectance near 633 nm missed the measured one by 4 percentage points in the median, but by 19 to 28 in copper, TiN and AuAl₂, and in an earlier test by 38 in VN."}, "notes": ["The spectrum is that of independent particles, without local fields or spin–orbit coupling. The free electrons' damping isn't calculated, but taken as 0.1 eV. The transitions between bands are smeared by 0.1 eV, and their lifetimes, which would smooth peaks and dips, are left out.", "A reflectance is a flat surface's at normal incidence, and the colour is that of its mirror reflection in daylight. They and ε are means over polarisations. The film is free-standing and has that mean ε, and the sunlight is AM1.5G. The sphere is far smaller than the wavelength, and a value for a range is a mean over photon energy.", "r²SCAN puts the filled d bands of Ag too high, so any transitions from them begin too low, in a true metal by some tenths of an eV.", "The remaining notes are on the crystal's structure and ground state.", "A real form can lie above another if it is made at high pressure or temperature. DFT can also misrank two forms, as r²SCAN puts rutile above anatase, and hcp Co above bcc.", "r²SCAN puts Cu's and Ag's filled d levels too high, so such a compound's gap is typically 0.8 to 1.5 eV too narrow, and can close."], "caution": "Some of these results are doubtful; see the notes after them.", "structure": {"cell": {"a": 10.071, "c": 3.193}, "sites": [["Ag", "9d", 0.4883, 0, 0], ["B", "3a", 0, 0, 0], ["O", "9d", 0.8637, 0, 0]], "relaxed_in": "r²SCAN", "starting_structure": "a measured one from the Crystallography Open Database"}, "values": {"unscreened_plasma_energy_of_free_electrons_eV": null, "polarisation_of_plasmon_and_onset": "none, as they are those of the mean ε", "lowest_plasmon_eV": null, "interband_onset_eV": 0.42, "reflectance_percent": {"450 nm": 17, "550 nm": 18, "633 nm": 21, "650 nm": 21}, "permittivity_at_633_nm": {"ε1": 4.7, "ε2": 3.8}, "interband_ε2": {"0.5 eV": 1.7, "0.75 eV": 3.3, "1 eV": 3.1, "1.25 eV": 2.6, "1.5 eV": 2.8, "2 eV": 3.7, "3 eV": 2.6, "5 eV": 2.7}, "colour_CIELAB": {"L*": 50, "a*": 4, "b*": 3, "C*": 5}, "sunlight_absorbed_by_an_opaque_piece_percent": 81, "daylight_through_a_10_nm_film_percent": 72, "width_of_hyperbolic_range_eV": 0.0, "absorption_of_a_small_sphere_in_water_um2_per_um3": {"400 to 700 nm": 10, "700 to 1350 nm": 4.7}, "mean_interband_ε2_from_800_to_2500_nm": 2.9}, "ground_state": {"method": "r²SCAN", "program": "dft", "energy_above_hull_meV_per_atom": 58, "magnetic_order": "none"}, "notes_on_the_results": {"notes": ["In this method it is a semimetal, whose few free carriers depend on how the Fermi level is smeared. Their plasma energy comes out about 1.2 eV (1.3 across c and 0.9 along c), which is too rough to count as a value, and the plasmon gets none either.", "Up to 8 eV, the mean ε₂ of the transitions between bands has local peaks of 3.3 at 0.8 eV, 3.8 at 1.9 eV and 3.8 at 5.4 eV. It first reaches 1 at 0.42 eV.", "At 633 nm, depending on the polarisation, it reflects 23% across c and 17% along c, a contrast of 6 points.", "The absorption of a small sphere of it in water has no strong, clear peak between 0.5 and 5 eV, but rises to 21 μm² per μm³ by 5 eV. The sphere's plasmon needs ε₁ near −3.5 and a small ε₂.", "The remaining notes are on the crystal's structure and ground state.", "The crystal lies 58 meV per atom above another structure of this formula, a measured one (COD 1509894) in space group R-3c."]}, "run_times": {"this_property": ["r²SCAN single point with independent-particle optics (7 atoms, 686 k-points, 30 empty bands): 50 min on 4 vCPUs (AMD EPYC)."]}}